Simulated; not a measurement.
{"formula": "Tl2TeI4Cl2", "space_group": "C2/m", "property": "effective masses", "method": {"name": "r²SCAN+rVV10 without spin–orbit coupling or phonons, as the bare bands' conductivity masses, averaged over each edge's carriers at 300 K", "program": "The DFT code and BoltzTraP2 26.3.1", "known_error": "We have no test on crystals of molecules, whose masses depend strongly on the functional, and whose real carriers often hop as small polarons."}, "notes": ["A carrier's mass is the harmonic mean over directions.", "The distance to the next band is the least at one k-point, among the states within 0.1 eV of the edge.", "Spin–orbit coupling on its heavy atoms can change the masses markedly.", "Coordinates of k are in the reciprocal axes of the conventional cell.", "The remaining notes are on the crystal's structure and ground state.", "Without spin–orbit coupling, the gap in r²SCAN+rVV10 of a halide of Tl or Pb is typically about 10% too narrow."], "structure": {"cell": {"a": 12.821, "b": 8.086, "c": 8.124, "beta": 130.29}, "sites": [["Tl", "4i", 0.2519, 0, 0.8008], ["Te", "2a", 0, 0, 0], ["I", "8j", 0.0335, 0.2555, 0.2873], ["Cl", "4i", 0.2553, 0, 0.201]], "relaxed_in": "r²SCAN+rVV10", "starting_structure": "a calculated one from the Alexandria database"}, "values": {"electron_mass_mₑ": 0.42, "electron_masses_by_direction_mₑ": {"along b": 0.25, "at 19° from c": 0.46, "at 19° from the normal to the bc plane": 1.0}, "electron_density_of_states_mass_mₑ": 0.53, "effective_density_of_conduction_states_at_300_K_per_cm3": 9.6e+18, "conduction_bottom_at": "zone-boundary point k = (1, 0, −0.5)", "distance_to_the_next_conduction_band_eV": 0.79, "hole_mass_mₑ": 1.9, "hole_masses_by_direction_mₑ": {"at 2° from c": 1.3, "along b": 1.5, "at 2° from the normal to the bc plane": 7.3}, "hole_density_of_states_mass_mₑ": 4.6, "effective_density_of_valence_states_at_300_K_per_cm3": 2.5e+20, "valence_top_at": "near k = (0.55, 0.37, −0.4)", "distance_to_the_next_valence_band_eV": 0.36}, "ground_state": {"method": "r²SCAN+rVV10", "program": "dft", "energy_above_hull_meV_per_atom": 15, "magnetic_order": "none"}, "run_times": {"this_property": ["r²SCAN+rVV10 single point with band energies, 6 runs (9 atoms, 3×3×3 k-mesh): from 9 s (bands at 48 k-points) to 22 s (bands at 320 k-points) on 16 vCPUs, summing to 84 s.", "r²SCAN+rVV10 single point with band energies (9 atoms, 3×3×3 k-mesh, bands at 1 k-point): 15 s on 4 vCPUs (Intel Xeon).", "BoltzTraP2, band interpolation and Boltzmann transport (9 atoms, 5 bands, 812 irreducible k-points): 24 s on 4 vCPUs (AMD EPYC).", "Together these used 25 vCPU-minutes."]}}